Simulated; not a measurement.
{"formula": "NbCr2Pt8", "space_group": "Immm", "property": "plasma frequency and Fermi velocity", "method": {"name": "r²SCAN", "program": "The DFT code and BoltzTraP2 26.3.1", "known_error": "In our tests on 28 metals, its plasma frequencies missed the measured ones by 13% in the median and were mostly too high, most of all in the magnets Fe and FeSn, at 1.7 and 2.6 times the measured."}, "notes": ["BoltzTraP2 interpolated the bands from 5004 irreducible k-points. The sums over the Fermi surface are at 300 K, without spin–orbit coupling. The plasma frequency is Drude's, unscreened. All electrons are taken to have one mean free path λ, which isn't calculated. Correlations that make electrons heavier are left out.", "These are the figures of the magnetic order that is given, and can change much with that order.", "The remaining notes are on the crystal's structure and ground state.", "r²SCAN puts the magnetic metals Cr, Fe and Co too low in energy beside many of their compounds, so one that has been made can seem unstable, most of all where that element is among its competing phases.", "r²SCAN can give a metal moments that are too large, or that the real one lacks, and can choose the wrong order."], "structure": {"cell": {"a": 3.86, "b": 7.703, "c": 11.723}, "sites": [["Nb", "2a", 0, 0, 0], ["Cr", "4i", 0, 0, 0.3376], ["Pt", "4h", 0, 0.2332, 0.5], ["Pt", "4j", 0.5, 0, 0.1633], ["Pt", "8l", 0, 0.2576, 0.1651]], "relaxed_in": "r²SCAN", "starting_structure": "a calculated one from the Alexandria database"}, "values": {"plasma_frequency_eV": 2.88, "rms_fermi_velocity_1e5_m_per_s": 3.58, "resistivity_times_mean_free_path_1e-16_ohm_m2": 23.7, "lowest_plasma_frequency_eV": 2.42, "highest_plasma_frequency_eV": 3.29, "resistivity_times_mean_free_path_along_best_axis_1e-16_ohm_m2": 18.0, "resistivity_times_mean_free_path_along_worst_axis_1e-16_ohm_m2": 37.5}, "ground_state": {"method": "r²SCAN", "program": "dft", "energy_above_hull_meV_per_atom": 84, "magnetic_order": "antiferromagnetic"}, "notes_on_the_results": {"notes": ["The plasma frequency is 3.29 eV along a, 2.85 along b and 2.42 along c, with a root mean square of 2.88. On their own k-mesh, these sums have 0.39 states per eV and atom at the Fermi level.", "The resistivity times λ is 18.0 × 10⁻¹⁶ Ω m² along a, 22.5 along b and 37.5 along c, with a harmonic mean of 23.7."]}, "run_times": {"this_property": ["r²SCAN single point with band energies, 41 runs (22 atoms, 270 k-points, spin-polarised): from 98 s (bands at 120 k-points) to 6.7 min (bands at 278 k-points) on 16 vCPUs (Intel Xeon), summing to 2.5 h.", "BoltzTraP2, band interpolation and Boltzmann transport, 5 runs (22 atoms, 24 bands): from 6 s (120 irreducible k-points) to 31 s (1,836 irreducible k-points) on 4 vCPUs (AMD EPYC), summing to 64 s.", "BoltzTraP2, band interpolation and Boltzmann transport (22 atoms, 24 bands, 5,004 irreducible k-points): 1.9 min on 32 vCPUs (AMD EPYC).", "Together these used 42 vCPU-hours."]}}